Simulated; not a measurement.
{"formula": "CoPtGe2", "space_group": "P2_1/m", "property": "optical response and colour of a metal", "method": {"name": "r²SCAN", "program": "dft", "known_error": "In our tests on 21 metals, its reflectance near 633 nm missed the measured one by 4 percentage points in the median, but by 19 to 28 in copper, TiN and AuAl₂, and in an earlier test by 38 in VN."}, "notes": ["The spectrum is that of independent particles, without local fields or spin–orbit coupling. The free electrons' damping isn't calculated, but taken as 0.1 eV. The transitions between bands are smeared by 0.1 eV, and their lifetimes, which would smooth peaks and dips, are left out.", "A reflectance is a flat surface's at normal incidence, and the colour is that of its mirror reflection in daylight. They and ε are means over polarisations. The film is free-standing and has that mean ε, and the sunlight is AM1.5G. The sphere is far smaller than the wavelength, and a value for a range is a mean over photon energy.", "The lowest plasmon is taken as the first energy at which ε₁ rises through zero with an ε₂ under 2, or under 5 if that zero is sharp. The strongest peak of energy loss can lie far higher. Over 8 eV ε₁ often grazes zero, so the plasmon can be many eV wide, and another zero could have counted. Its energy hasn't been tested against measurement."], "values": {"unscreened_plasma_energy_of_free_electrons_eV": 3.58, "least_unscreened_plasma_energy_over_polarisations_eV": 2.34, "polarisation_of_plasmon_and_onset": "in the direction in which the crystal conducts best", "lowest_plasmon_eV": 19.5, "interband_onset_eV": null, "reflectance_percent": {"450 nm": 46, "550 nm": 51, "633 nm": 53, "650 nm": 54}, "permittivity_at_633_nm": {"ε1": 7.9, "ε2": 23}, "interband_ε2": {"0.5 eV": 15, "0.75 eV": 16, "1 eV": 20, "1.25 eV": 20, "1.5 eV": 25, "2 eV": 22, "3 eV": 16, "5 eV": 13}, "colour_CIELAB": {"L*": 77, "a*": 0, "b*": 5, "C*": 5}, "sunlight_absorbed_by_an_opaque_piece_percent": 49, "daylight_through_a_10_nm_film_percent": 22, "width_of_hyperbolic_range_eV": 0.0, "absorption_of_a_small_sphere_in_water_um2_per_um3": {"400 to 700 nm": 11, "700 to 1350 nm": 3.3}, "mean_interband_ε2_from_800_to_2500_nm": 19}, "structure": {"cell": {"a": 5.361, "b": 3.56, "c": 6.114, "beta": 90.4}, "sites": [["Co", "2e", 0.0026, 0.25, 0.2979], ["Pt", "2e", 0.5004, 0.25, 0.2053], ["Ge", "2e", 0.1683, 0.25, 0.9156], ["Ge", "2e", 0.7186, 0.25, 0.5809]], "relaxed_in": "r²SCAN", "starting_structure": "a guess, made by putting other elements into another crystal's structure, and relaxing or resizing it with learned potentials"}, "ground_state": {"method": "r²SCAN", "program": "dft", "energy_above_hull_meV_per_atom": 0, "magnetic_order": "none"}, "notes_on_the_results": {"notes": ["The free electrons' plasma energy is 3.58 eV (5.0 along b, 2.9 along c and 2.3 along a). The plasmon is given for light polarised in the direction in which the crystal conducts best. That polarisation's ε₁ first rises through zero at 0.80 eV, but with an ε₂ of 26 that is too damped to count as a plasmon. The lowest zero that is sharp, or has little loss, is the plasmon at 19.50 eV.", "Up to 8 eV, the mean ε₂ of the transitions between bands has local peaks of 24 at 1.6 eV and 18 at 3.4 eV. For light polarised in the direction in which the crystal conducts best, the ε₂ of the transitions between bands is already over 1 at 0.3 eV, the lowest energy that is looked at, so no onset is given. A clear window, in which it stays under 1 just above the plasmon, is looked for only where the plasmon lies under 5 eV.", "At 633 nm, by axis, ε is −0.80 + 24i along b, 5.5 + 28i along c and 19 + 16i along a. Depending on the polarisation, the reflectance runs from 46 to 57%, a contrast of 11 points.", "The absorption of a small sphere of it in water has no strong, clear peak between 0.5 and 5 eV, but rises to 42 μm² per μm³ by 5 eV. The sphere's plasmon needs ε₁ near −3.5 and a small ε₂.", "From 1.84 eV to 2.72 eV, ε₁ is negative for one polarisation and positive for another, and that is the widest of several such stretches. But to count as hyperbolic it has to be larger in size than ε₂ in both, and no such range is 0.05 eV wide. Within that stretch it comes nearest at 2.08 eV, where ε is −0.83 + 22i along b and 18 + 16i perpendicular to the bc plane."]}, "run_times": {"this_property": ["r²SCAN single point with independent-particle optics (8 atoms, 480 k-points, 57 empty bands, k·p interpolation between the k-points): 79 min on 4 vCPUs (AMD EPYC)."]}}